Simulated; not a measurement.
{"material": "Cu(001) on VC(001) (rock salt structure)", "family": "metal films on conducting carbides and nitrides", "design": {"metal": "Cu(001)", "substrate": "VC(001)"}, "interface": "Cu(001) on VC(001) (rock salt structure)", "metal_structure": "fcc", "model": "A clean film on a clean face, at 0 K. It is strained to a common cell with at least six of its atoms to a layer, and never to a smaller one or a multiple of that, even where the two lattices match, so it usually meets the face at many different sites. The work of adhesion is the work to part them, or twice the metal's surface energy if that is less. The contact angle follows from it by the Young–Dupré equation.", "method": "r²SCAN+rVV10 with PAW at 450 eV, in the DFT code. The learned potential PET-MAD searched for the face's reconstruction and the film's placing, and DFT relaxed the lowest that it found, with the ceramic's lower half held and the film's outer layers rigid. There is no dipole correction. Each material's crystal and surface energy, and an insulator's band edges, were calculated once beforehand, and aren't among this design's timed runs.", "check_against_measurements": {"summary": "The work of adhesion was compared with published wetting, mostly read at second hand (Samsonov 1980, Xiao 1996, Nicholas 1998, Frage 2002, and others). Nearly all is of liquid drops, whose works were divided by 0.78, the median ratio of the liquids' measured tensions to the calculated surface energies. Only six pairs on these crystals were scored, too few for a verdict. Changes between Ag, Cu, Co and Ni on TiN were 0.89 J/m² off, against 1.68 for predicting none. The one change of substrate was 2.7 J/m² off, against a single doubtful angle for Co on ZrN, so the least change is supported only for a change of metal. On TiN and TiC, Ag, Cu, Co and Sn came out 0.5 to 1.2 J/m² too high. Pairs that reacted in the laboratory or were disputed were left out, though some are allowed here, such as Co on TiC. The angle was not scored, and the height is unchecked. Those six are all on the rock salt structure. Two that were found later, Cu on Mo₂C and Ag on Ti₂SnC, were missed by 0.1 and 0.2 J/m². The second was calculated to wet fully, so its value is just twice silver's surface energy. The other structures are unchecked, as are films of Sb, Bi and compounds.", "properties": {"work of adhesion": {"bar": "missed, with an error in a change of 1.30 J/m² where at most 0.45 was allowed, on 4 independent changes where 8 were needed", "least_change_taken_as_resolved": "1.5 J/m²"}}}, "work_of_adhesion_J_per_m2": 2.45, "work_to_part_J_per_m2": 2.45, "work_to_part_before_sides_relax_J_per_m2": 2.63, "work_to_part_by_PET_MAD_J_per_m2": 1.86, "given_back_as_sides_relax_J_per_m2": {"film": 0.14, "ceramic": 0.05}, "contact_angle_degrees": 78, "metal_surface_energy_J_per_m2": 2.02, "ceramic_surface_energy_mean_of_both_faces_J_per_m2": 1.71, "first_layer_above_highest_ceramic_atom_angstrom": 1.98, "first_layer_to_nearest_ceramic_atom": {"Cu–C": {"least_angstrom": 1.98, "mean_angstrom": 2.29, "film_atoms": 13, "film_atoms_near_the_least": 9, "near_means_within_angstrom": 0.35}, "Cu–V": {"least_angstrom": 2.5, "mean_angstrom": 2.58, "film_atoms": 13, "film_atoms_near_the_least": 12, "near_means_within_angstrom": 0.35}}, "in_the_top_angstrom_of_a_cell_of_the_bare_face": "1 C and 1 V", "area_angstrom2": 85.6, "film_principal_strains": [0.0193, 0.0193], "angle_as_laid_between_film_shortest_in_plane_bond_and_face_shortest_repeat_degrees": 37.9, "k_mesh": [3, 3, 1], "structure_relaxed_by_PET_MAD": {"cell_angstrom": [[2.926, 8.779, 0.0], [-8.779, 2.926, 0.0], [0.0, 0.0, 24.716]], "elements": ["C", "C", "C", "C", "C", "C", "C", "C", "C", "C", "V", "V", "V", "V", "V", "V", "V", "V", "V", "V", "C", "C", "C", "C", "C", "C", "C", "C", "C", "C", "V", "V", "V", "V", "V", "V", "V", "V", "V", "V", "C", "C", "C", "C", "C", "C", "C", "C", "C", "C", "V", "V", "V", "V", "V", "V", "V", "V", "V", "V", "C", "C", "C", "C", "C", "C", "C", "C", "C", "C", "V", "V", "V", "V", "V", "V", "V", "V", "V", "V", "Cu", "Cu", "Cu", "Cu", "Cu", "Cu", "Cu", "Cu", "Cu", "Cu", "Cu", "Cu", "Cu", "Cu", "Cu", "Cu", "Cu", "Cu", "Cu", "Cu", "Cu", "Cu", "Cu", "Cu", "Cu", "Cu", "Cu", "Cu", "Cu", "Cu", "Cu", "Cu", "Cu", "Cu", "Cu", "Cu", "Cu", "Cu", "Cu", "Cu", "Cu", "Cu", "Cu", "Cu", "Cu", "Cu", "Cu", "Cu", "Cu", "Cu", "Cu", "Cu"], "positions_angstrom": [[-4.39, 4.389, 5.5], [-4.39, 7.315, 5.5], [-4.39, 10.241, 5.5], [-1.464, 4.389, 5.5], [-1.464, 7.315, 5.5], [-1.464, 10.241, 5.5], [-7.316, 4.389, 5.5], [1.462, 4.389, 5.5], [1.462, 7.315, 5.5], [-1.464, 1.463, 5.5], [-5.853, 2.926, 5.676], [-5.853, 5.852, 5.676], [-5.853, 8.778, 5.676], [-2.927, 2.926, 5.676], [-2.927, 5.852, 5.676], [-2.927, 8.778, 5.676], [2.926, 8.778, 5.676], [-0.0, 2.926, 5.676], [-0.0, 5.852, 5.676], [-0.0, 8.778, 5.676], [-5.852, 2.926, 7.616], [-5.852, 5.852, 7.616], [-5.852, 8.779, 7.616], [-2.926, 2.926, 7.616], [-2.926, 5.852, 7.616], [-2.926, 8.779, 7.616], [-0.0, 0.0, 7.616], [0.0, 2.926, 7.616], [0.0, 5.852, 7.616], [-0.0, 8.779, 7.616], [-4.389, 4.389, 7.616], [-4.389, 7.316, 7.616], [-4.389, 10.242, 7.616], [-1.463, 4.389, 7.616], [-1.463, 7.316, 7.616], [-4.389, 1.463, 7.616], [-7.316, 4.389, 7.616], [1.463, 4.389, 7.616], [1.463, 7.316, 7.616], [-1.463, 1.463, 7.616], [-4.389, 4.392, 9.671], [-4.391, 7.321, 9.678], [-4.383, 10.243, 9.675], [-1.468, 4.389, 9.68], [-1.468, 7.313, 9.681], [-4.388, 1.458, 9.676], [-7.312, 4.39, 9.682], [1.461, 4.393, 9.68], [1.464, 7.314, 9.671], [-1.464, 1.458, 9.682], [-5.846, 2.917, 9.654], [-5.842, 5.864, 9.654], [-5.84, 8.784, 9.653], [-2.938, 2.925, 9.655], [-2.932, 5.872, 9.656], [-2.926, 8.776, 9.652], [0.003, -0.006, 9.653], [-0.004, 2.929, 9.657], [-0.011, 5.867, 9.656], [-0.017, 8.772, 9.657], [-5.854, 2.926, 11.884], [-5.851, 5.851, 11.856], [-5.849, 8.78, 11.9], [-2.934, 2.935, 11.861], [-2.923, 5.858, 11.917], [-2.927, 8.778, 11.929], [2.922, 8.777, 11.851], [-0.002, 2.928, 11.82], [0.007, 5.861, 11.872], [-0.006, 8.785, 11.897], [-4.392, 4.399, 11.605], [-4.419, 7.329, 11.632], [-4.38, 10.271, 11.622], [-1.477, 4.374, 11.619], [-1.462, 7.291, 11.64], [-1.442, 10.242, 11.626], [-7.309, 4.402, 11.619], [1.447, 4.398, 11.616], [1.471, 7.313, 11.605], [-1.454, 1.452, 11.621], [-6.186, 11.227, 13.798], [-7.867, 13.099, 14.104], [-1.068, 8.714, 13.803], [-2.785, 10.783, 13.797], [-4.255, 12.733, 14.124], [-5.868, 14.712, 13.793], [-7.488, 16.758, 14.058], [-0.553, 12.112, 13.806], [-2.368, 14.375, 13.8], [-3.849, 16.346, 14.087], [-8.446, 9.442, 13.816], [-0.158, 15.802, 13.812], [-4.799, 9.0, 13.815], [-6.536, 9.392, 15.648], [-8.11, 11.278, 15.65], [-1.374, 6.903, 15.666], [-2.933, 8.883, 15.586], [-4.494, 10.844, 15.662], [-6.08, 12.925, 15.714], [-7.658, 14.956, 15.696], [-0.966, 10.436, 15.662], [-2.411, 12.485, 15.652], [-4.058, 14.528, 15.71], [-5.652, 16.531, 15.695], [-0.517, 14.05, 15.646], [-1.977, 16.084, 15.665], [-6.31, 11.131, 17.435], [-7.885, 13.157, 17.435], [-1.133, 8.655, 17.435], [-2.708, 10.681, 17.435], [-4.284, 12.707, 17.435], [-5.86, 14.733, 17.435], [-7.435, 16.759, 17.435], [-0.682, 12.257, 17.435], [-2.258, 14.283, 17.435], [-3.834, 16.308, 17.435], [-8.336, 9.556, 17.435], [-0.232, 15.858, 17.435], [-4.734, 9.106, 17.435], [-6.535, 9.33, 19.216], [-8.11, 11.356, 19.216], [-1.358, 6.854, 19.216], [-2.933, 8.88, 19.216], [-4.509, 10.906, 19.216], [-6.085, 12.932, 19.216], [-7.66, 14.958, 19.216], [-0.908, 10.456, 19.216], [-2.483, 12.482, 19.216], [-4.059, 14.508, 19.216], [-5.634, 16.534, 19.216], [-0.457, 14.058, 19.216], [-2.033, 16.083, 19.216]]}, "structure_relaxed_by_DFT": {"cell_angstrom": [[2.926, 8.779, 0.0], [-8.779, 2.926, 0.0], [0.0, 0.0, 24.716]], "elements": ["C", "C", "C", "C", "C", "C", "C", "C", "C", "C", "V", "V", "V", "V", "V", "V", "V", "V", "V", "V", "C", "C", "C", "C", "C", "C", "C", "C", "C", "C", "V", "V", "V", "V", "V", "V", "V", "V", "V", "V", "C", "C", "C", "C", "C", "C", "C", "C", "C", "C", "V", "V", "V", "V", "V", "V", "V", "V", "V", "V", "C", "C", "C", "C", "C", "C", "C", "C", "C", "C", "V", "V", "V", "V", "V", "V", "V", "V", "V", "V", "Cu", "Cu", "Cu", "Cu", "Cu", "Cu", "Cu", "Cu", "Cu", "Cu", "Cu", "Cu", "Cu", "Cu", "Cu", "Cu", "Cu", "Cu", "Cu", "Cu", "Cu", "Cu", "Cu", "Cu", "Cu", "Cu", "Cu", "Cu", "Cu", "Cu", "Cu", "Cu", "Cu", "Cu", "Cu", "Cu", "Cu", "Cu", "Cu", "Cu", "Cu", "Cu", "Cu", "Cu", "Cu", "Cu", "Cu", "Cu", "Cu", "Cu", "Cu", "Cu"], "positions_angstrom": [[-4.39, 4.389, 5.5], [-4.39, 7.315, 5.5], [-4.39, 10.241, 5.5], [-1.464, 4.389, 5.5], [-1.464, 7.315, 5.5], [-1.464, 10.241, 5.5], [-7.316, 4.389, 5.5], [1.462, 4.389, 5.5], [1.462, 7.315, 5.5], [-1.464, 1.463, 5.5], [-5.853, 2.926, 5.676], [-5.853, 5.852, 5.676], [-5.853, 8.778, 5.676], [-2.927, 2.926, 5.676], [-2.927, 5.852, 5.676], [-2.927, 8.778, 5.676], [2.926, 8.778, 5.676], [-0.0, 2.926, 5.676], [-0.0, 5.852, 5.676], [-0.0, 8.778, 5.676], [-5.852, 2.926, 7.616], [-5.852, 5.852, 7.616], [-5.852, 8.779, 7.616], [-2.926, 2.926, 7.616], [-2.926, 5.852, 7.616], [-2.926, 8.779, 7.616], [0.0, 0.0, 7.616], [0.0, 2.926, 7.616], [0.0, 5.852, 7.616], [0.0, 8.779, 7.616], [-4.389, 4.389, 7.616], [-4.389, 7.316, 7.616], [-4.389, 10.242, 7.616], [-1.463, 4.389, 7.616], [-1.463, 7.316, 7.616], [-4.389, 1.463, 7.616], [-7.316, 4.389, 7.616], [1.463, 4.389, 7.616], [1.463, 7.316, 7.616], [-1.463, 1.463, 7.616], [-4.39, 4.392, 9.688], [-4.395, 7.323, 9.701], [-4.384, 10.248, 9.697], [-1.472, 4.386, 9.693], [-1.468, 7.311, 9.705], [-4.384, 1.46, 9.7], [-7.309, 4.395, 9.693], [1.457, 4.397, 9.693], [1.463, 7.315, 9.688], [-1.461, 1.457, 9.693], [-5.847, 2.917, 9.632], [-5.85, 5.868, 9.63], [-5.841, 8.784, 9.632], [-2.928, 2.914, 9.631], [-2.931, 5.867, 9.636], [-2.925, 8.777, 9.652], [0.011, -0.0, 9.629], [-0.002, 2.927, 9.629], [-0.016, 5.856, 9.632], [-0.012, 8.773, 9.636], [-5.856, 2.916, 11.858], [-5.849, 5.846, 11.824], [-5.842, 8.779, 11.874], [-2.931, 2.937, 11.833], [-2.924, 5.866, 11.88], [-2.928, 8.778, 11.842], [2.916, 8.778, 11.816], [-0.0, 2.93, 11.773], [0.008, 5.86, 11.84], [-0.013, 8.784, 11.868], [-4.394, 4.396, 11.605], [-4.425, 7.325, 11.646], [-4.385, 10.277, 11.635], [-1.48, 4.367, 11.622], [-1.464, 7.284, 11.653], [-1.432, 10.247, 11.642], [-7.304, 4.408, 11.621], [1.442, 4.403, 11.62], [1.469, 7.316, 11.606], [-1.445, 1.449, 11.623], [-6.214, 11.222, 13.768], [-7.893, 13.117, 14.054], [-1.061, 8.698, 13.78], [-2.789, 10.746, 13.775], [-4.262, 12.696, 14.078], [-5.86, 14.706, 13.749], [-7.47, 16.768, 14.016], [-0.567, 12.138, 13.782], [-2.36, 14.343, 13.772], [-3.824, 16.321, 14.043], [-8.422, 9.43, 13.785], [-0.157, 15.799, 13.792], [-4.797, 8.996, 13.788], [-6.546, 9.377, 15.598], [-8.098, 11.281, 15.6], [-1.363, 6.896, 15.611], [-2.931, 8.872, 15.548], [-4.504, 10.827, 15.609], [-6.089, 12.923, 15.652], [-7.652, 14.954, 15.641], [-0.969, 10.431, 15.609], [-2.414, 12.48, 15.6], [-4.063, 14.508, 15.652], [-5.643, 16.512, 15.641], [-0.512, 14.034, 15.596], [-1.973, 16.07, 15.611], [-6.31, 11.119, 17.364], [-7.885, 13.145, 17.364], [-1.132, 8.643, 17.364], [-2.708, 10.669, 17.364], [-4.284, 12.695, 17.364], [-5.859, 14.721, 17.364], [-7.435, 16.747, 17.364], [-0.682, 12.245, 17.364], [-2.258, 14.271, 17.364], [-3.833, 16.297, 17.364], [-8.335, 9.544, 17.364], [-0.232, 15.846, 17.364], [-4.734, 9.094, 17.364], [-6.535, 9.318, 19.145], [-8.11, 11.344, 19.145], [-1.357, 6.842, 19.145], [-2.933, 8.868, 19.145], [-4.509, 10.894, 19.145], [-6.084, 12.92, 19.145], [-7.66, 14.946, 19.145], [-0.907, 10.444, 19.145], [-2.483, 12.47, 19.145], [-4.059, 14.496, 19.145], [-5.634, 16.522, 19.145], [-0.457, 14.046, 19.145], [-2.033, 16.071, 19.145]]}, "run_times": ["search of a film's placings with PET-MAD (132 atoms): 81 s on 16 vCPUs (Intel Xeon).", "r²SCAN+rVV10 relaxation of a slab, 5 runs (52 to 132 atoms): 36 to 497 s each on 16 vCPUs (AMD EPYC, Intel Xeon)."]}